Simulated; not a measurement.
{"formula": "SrScIrO6", "space_group": "P312", "property": "magnetic moments under pressure", "method": {"name": "r²SCAN, from cells of slightly less and more volume with the shape and atoms relaxed, at 0 K", "program": "dft", "known_error": "In our tests of r²SCAN on three strongly magnetic metals, the net moment's fall with pressure was within 12% of the measured one in two of them, but three times too small in YFe₂, and in 29 crystals whose d ln m/d ln V was 1 or more, another meta-GGA found no magnetic order in half, and typically differed by a factor of two in the rest."}, "notes": ["The values leave out spin–orbit coupling.", "The remaining notes are on the crystal's structure and ground state.", "Without a U, r²SCAN can turn an insulating oxide or halide with moments into a metal.", "The magnetic orders were compared without spin–orbit coupling, which is strong on Ir, and can change which is lowest.", "r²SCAN can give a metal moments that are too large, or that the real one lacks, and can choose the wrong order."], "caution": "The crystal's structure or ground state is in some doubt; see the notes after the results.", "values": {"log_moment_slope_with_log_volume": 0.01, "hydrostatic_bulk_modulus_GPa": 84.0}, "structure": {"cell": {"a": 5.303, "c": 5.278}, "sites": [["Sr", "1a", 0, 0, 0], ["Sc", "1d", "1/3", "2/3", 0.5], ["Ir", "1f", "2/3", "1/3", 0.5], ["O", "6l", 0.3852, 0.0274, 0.7041]], "relaxed_in": "r²SCAN", "starting_structure": "a calculated one from the Alexandria database"}, "ground_state": {"method": "r²SCAN", "program": "dft", "energy_above_hull_meV_per_atom": 92, "magnetic_order": "ferromagnetic"}, "notes_on_the_results": {"notes": ["With 2% less and more volume (steps of 0.02 in ln V), and the shape and atoms relaxed, in the same magnetic order, the pressure changes by +1.75 and −1.61 GPa, which is a bulk modulus of 84.0 GPa. Each 1% of volume changes a by 0.15% and c by 0.71%.", "The integral of the spin density's size, which is 0.23 μB per atom, changes by −0.02% when squeezed and by +0.02% when stretched, so d ln m/d ln V is 0.01. The net moment doesn't change.", "The remaining notes are on the crystal's structure and ground state.", "The Ir ions lie on a symmetry axis and, by a rough count from the net moment, may have their d level partly filled. Uniform strains that split it led to no clearly lower state, but no run started from a Jahn–Teller distortion that alternates from ion to ion. So r²SCAN could have missed a gap that needs such a distortion, or an order of the orbitals or charges."]}, "run_times": {"this_property": ["r²SCAN relaxation in a fixed cell, 5 runs (9 atoms, 10×10×10 k-mesh, spin-polarised): from 20 s (2 steps) to 31 s (4 steps) on 16 vCPUs (AMD EPYC), summing to 2.1 min."]}}